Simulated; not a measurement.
{"formula": "SrAg2TeSe", "space_group": "P3m1", "property": "band gap under pressure", "method": {"name": "r²SCAN+rVV10, from cells of slightly less and more volume with the shape and atoms relaxed, at 0 K", "program": "dft", "known_error": "In our tests of r²SCAN on nine mostly stiff crystals without moments, the gap's dE/d ln V was on average 1.0 eV from the measured one and its dE/dP 7 meV per GPa, though a soft crystal's error per GPa can be many times that."}, "notes": ["The slopes leave out spin–orbit coupling, which can change them.", "The remaining notes are on the crystal's structure and ground state.", "r²SCAN+rVV10 puts Cu's and Ag's filled d levels too high, so such a compound's gap is typically 0.6 to 1.1 eV too narrow, and can close.", "With spin–orbit coupling a gap in r²SCAN+rVV10 is usually too narrow, so it needn't be nearer the real one than the gap without."], "structure": {"cell": {"a": 4.533, "c": 7.465}, "sites": [["Ag", "1a", 0, 0, 0], ["Ag", "1b", "1/3", "2/3", 0.2314], ["Sr", "1c", "2/3", "1/3", 0.6442], ["Te", "1a", 0, 0, 0.3792], ["Se", "1b", "1/3", "2/3", 0.8646]], "relaxed_in": "r²SCAN+rVV10", "starting_structure": "a calculated one from the Open Quantum Materials Database"}, "values": {"gap_slope_with_pressure_meV_per_GPa": 26.8, "gap_slope_with_log_volume_eV": -1.36, "least_direct_gap_slope_with_log_volume_eV": -1.36, "hydrostatic_bulk_modulus_GPa": 50.5}, "ground_state": {"method": "r²SCAN+rVV10", "program": "dft", "energy_above_hull_meV_per_atom": 82, "band_gap_eV": 0.8, "band_gap_with_spin_orbit_eV": 0.6, "magnetic_order": "none"}, "notes_on_the_results": {"notes": ["With 2% less and more volume (steps of 0.02 in ln V), and the shape and atoms relaxed, the pressure changes by +1.06 and −0.96 GPa, which is a bulk modulus of 50.5 GPa. Each 1% of volume changes a by 0.32% and c by 0.36%.", "The r²SCAN+rVV10 gap changes by +27 meV when squeezed and by −27 meV when stretched, so dE/d ln V is −1.36 eV and dE/dP is 26.8 meV per GPa.", "The gap stays direct, so the least direct gap has nearly the same slope."]}, "run_times": {"this_property": ["r²SCAN+rVV10 relaxation in a fixed cell, 5 runs (5 atoms, 320 k-points): from 12 s (1 step) to 30 s (5 steps) on 4 vCPUs (AMD EPYC), summing to 1.7 min.", "r²SCAN+rVV10 single point with band energies, 3 runs (5 atoms, bands at 46 k-points): from 11 s (240 k-points) to 12 s (196 k-points) on 4 vCPUs, summing to 35 s.", "Together these used 9.1 vCPU-minutes."]}}